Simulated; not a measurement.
{"formula": "HgZnS2", "space_group": "Cm", "property": "point defect", "of": {"defect": "Ce on Hg's site", "site": ["Hg", "2a", 0, 0, 0]}, "method": {"name": "r²SCAN supercell at one k-point, searched from several starting structures in PBEsol, corrected for its size, and set against HSE06's band edges", "program": "VASP 6.6.1, with our DFT code for the band edges and the permittivity, and pydefect 0.10.1 for the correction", "known_error": "Levels of a 4f shell weren't checked against measurement, but in r²SCAN Eu's lay 1.1 and 2.9 eV nearer the valence band, in two crystals, than an empirical model of spectra puts them; formation energies were 0.5 eV off for Schottky and Frenkel pairs, nearly all in halides, and a like calculation of neutral oxygen vacancies was 0.8 eV off."}, "notes": ["Only the nearest neighbours are listed, so longer bonds may be left out."], "caution": "Some of these results are doubtful; see the notes after them.", "structure": {"cell": {"a": 13.21, "b": 3.96, "c": 6.98, "beta": 99.4}, "sites": [["Hg", "2a", 0, 0, 0], ["Hg", "2a", 0.2428, 0, 0.7271], ["Zn", "2a", 0.4916, 0, 0.4785], ["Zn", "2a", 0.7483, 0, 0.2392], ["S", "2a", 0.1968, 0, 0.0686], ["S", "2a", 0.4386, 0, 0.7799], ["S", "2a", 0.6703, 0, 0.5165], ["S", "2a", 0.9279, 0, 0.317]], "relaxed_in": "r²SCAN", "starting_structure": "a calculated one from the Alexandria database"}, "values": {"stable_charges": null, "transition_levels": null, "formation_energy_with_fermi_level_at_valence_band_top_eV": null, "formation_energy_with_fermi_level_in_mid_gap_eV": null}, "ground_state": {"method": "r²SCAN", "program": "our DFT code", "energy_above_hull_meV_per_atom": 29, "magnetic_order": "none"}, "notes_on_the_results": {"notes": ["Charges from +2 to −4 were calculated, in a supercell of 48 atoms whose images lie 10.6 Å apart. There, at one mean-value k-point, away from Γ, VASP relaxed 31 defect structures with PBEsol, and then, with r²SCAN, the best at each charge that the defect held. A relaxation stops, often at its first step in the second functional, once it is predicted to gain under 4 meV more in the first or 8 meV in the second, and that gain is counted. One that runs out of steps may have up to 50 meV left. The size correction (after Kumagai and Oba) uses a static permittivity of 12.5 to 16.0 by axis. Of two sites it is on the one that is lowest at a charge of +2, by 0.11 eV in PBEsol. Its other charges were started only there, and on another site its levels may differ.", "The band edges are HSE06's, by our DFT code, 1.5 eV apart. Aligned by the mean electrostatic potential, HSE06's valence-band top lies 0.38 eV below r²SCAN's, and its conduction-band bottom 0.24 eV above r²SCAN's, whose gap is 0.90 eV with the supercell's settings. These values leave out spin–orbit coupling, which hardly changes the ground state's gap. Unless it is said below, a deep level stays put while those edges move, so its depth changes by that edge's shift.", "The defect's levels aren't settled, since at a charge of +1, 0, −1 and −2 a run didn't finish or didn't settle, and at a charge of −4 the whole cell rearranged. Started from the same rearrangement, the perfect supercell gains nothing that matters in PBEsol, so the rearrangement is the defect's own, and reaches too far for this cell.", "The study goes on without counting those runs of the defect, so none of the numbers below is settled. That leaves no calculated state at a charge of −4, though one there may be stable. It may lie far lower, so any formation energy below may be far too high, and any charge beyond those that were calculated is a guess. As the Fermi level rises through the gap, the defect's charge goes from +2 to +1, then 0. (+2/+1) lies 0.09 eV above the valence-band top and 1.43 eV below the conduction-band bottom: its electron traps itself on a single Ce (one with 4 S neighbours). That comes from the closed shell's own orbital, counted from the band edge, which avoids the self-interaction that spreads such a carrier. This level moves with that edge, so HSE06's shift is no part of its depth. (+1/0) isn't settled: at a charge of 0, a state that holds its electron may be missing. It isn't known whether the defect can turn negative.", "At a charge of +2, it has 4 S at 2.60 to 2.65 Å, where Hg had 4 S at 2.56 Å. At a charge of +1 the defect has the trapped electron. 96% of its orbital is on one Ce. The Ce's 4 bonds to S, of 2.60 to 2.65 Å, lengthen by between 0.03 and 0.06 Å.", "Formation energy, not settled: 1.23 eV with the Fermi level in mid-gap (0.38 eV at the valence-band top and 1.98 eV or less at the conduction-band bottom), under the conditions of growth that favour the defect most, with chemical potentials, counted from the elements at 0 K, of −5.37 eV for Ce and 0.00 eV for Hg, in equilibrium with elemental Hg, solid HgS from the Materials Project and solid Ce₃S₅ (structure by analogy). These energies put the crystal 29 meV per atom above its competing phases of other formulas, which is within the functional's error, so it is taken as level with them, which narrows the chemical potentials' range or fixes them.", "At a charge of +1, 0, −1, −2 and −4 at least one starting structure didn't settle, or rearranged the whole cell, and is left out. Where Ce has a partly filled d or f shell, its levels are less sure, since r²SCAN misplaces such a shell. Spin–orbit coupling is left out, though it is strong in the f shell of Ce. Not every starting structure settled in the search for a distortion that traps an electron at a charge of +2, so a lower state at a charge of +1 may have been missed.", "These further numbers aren't settled. A state at a charge of −4 isn't counted, since the whole cell rearranged. If it is counted, then by r²SCAN's own states, at +2, 0, −1, −2, −3 and −4, without the trapped one, (+2/−1) lies 0.27 eV below the conduction-band bottom, and the uncounted state at a charge of −4 misses being stable by 4.15 eV. At a charge of +1 the search for a trapped electron found one that is bound by 1.45 eV, but its level reached the gap's other edge, where this method can't follow it.", "The remaining notes are on the crystal's structure and ground state.", "Without spin–orbit coupling, a narrow gap in r²SCAN of a compound of Sb, Te, Hg or Tl can be too wide as well as too narrow."]}, "run_times": {"this_property": ["Our DFT code, r²SCAN single point (8 atoms, 60 k-points): 12 s on 4 vCPUs (Intel Xeon).", "Our DFT code, HSE06 single point (8 atoms, 80 k-points): 56 s on 16 vCPUs (Intel Xeon).", "Our DFT code, r²SCAN single point with band energies (8 atoms, 135 k-points, bands at 4 k-points): 21 s on 4 vCPUs (Intel Xeon).", "Our DFT code, r²SCAN DFPT Γ-point phonons, permittivity and Born charges with their ground state (8 atoms, 128 k-points, further k-points of its own for the field's response): 67 s on 16 vCPUs (AMD EPYC).", "pydefect, finite-size charge corrections, 30 runs: 2 to 4 s each on 4 vCPUs, summing to 72 s.", "Its runs, timed or not, include those on the perfect crystal, and any on an element, but not those behind its hull of competing phases."]}}